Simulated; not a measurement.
{"formula": "YTaRu2", "space_group": "P4/mmm", "property": "relaxed structure and formation energy", "method": {"name": "r²SCAN", "program": "dft", "known_error": "On alloys and other crystals with few anions or none in our tests, it missed measured formation enthalpies by 0.05 eV per atom and volumes by 1.5% on average. Its competing phases and elements may have used any of our builds. Put on one zero, their energies agreed within 0.13 meV per atom in nine of ten, but about one magnetic run in fifty ended in another state."}, "notes": ["A learned potential took the relaxation's first steps, and DFT finished it. No distortion of lower symmetry was looked for, except any that an order of spins or orbitals brings, so the crystal may be unstable against one.", "The values with spin–orbit coupling rest on a further run, with no atom moved. All the others leave it out.", "The hull is built from a list of measured and predicted phases of these elements, in the same method. Most of those were relaxed by a learned potential and then loosely by DFT, which in a few left the potential's cell as it was.", "In our tests the cohesive energies of 22 transition metals missed by 0.4 eV per atom on average, and a compound carries its elements' errors in proportion.", "The states at the Fermi level are averaged over about 0.1 eV.", "The formation energy is relative to hcp Y (ferromagnetic in r²SCAN, unlike the real metal; the moments lower that metal by about 40 meV per Y atom), bcc Ta and hcp Ru."], "structure": {"cell": {"a": 3.218, "c": 6.79}, "sites": [["Y", "1a", 0, 0, 0], ["Ta", "1b", 0, 0, 0.5], ["Ru", "2h", 0.5, 0.5, 0.2815]], "relaxed_in": "r²SCAN", "before_relaxation": {"source": "a calculated one from the Open Quantum Materials Database", "space_group": "P4/mmm", "cell": {"a": 3.236, "c": 6.802}, "sites": [["Y", "1a", 0, 0, 0], ["Ta", "1b", 0, 0, 0.5], ["Ru", "2h", 0.5, 0.5, 0.2799]]}}, "values": {"formation_energy_eV_per_atom": -0.458, "energy_above_hull_meV_per_atom": 0, "cohesive_energy_eV_per_atom": 6.63, "band_gap_eV": 0.0, "states_at_fermi_level_per_eV_per_atom": 0.35, "unenhanced_sommerfeld_coefficient_mJ_per_K2_per_mol_of_atoms": 0.82, "density_g_per_cm3": 11.15, "volume_Å3_per_atom": 17.57, "magnetic_order": "none", "formation_energy_with_spin_orbit_eV_per_atom": -0.462, "band_gap_with_spin_orbit_eV": 0.0, "states_at_fermi_level_with_spin_orbit_per_eV_per_atom": 0.33, "dimensions_of_bonding": 3, "is_polar": false, "nearest_neighbours_Å": {"Ta–Ru": 2.72, "Y–Ru": 2.97}, "neighbours": {"Y": "8 Ru at 2.97 Å, 4 Y at 3.22 Å and 2 Ta at 3.39 Å", "Ta": "8 Ru at 2.72 Å, 4 Ta at 3.22 Å and 2 Y at 3.39 Å", "Ru": "4 Ta at 2.72 Å, 5 Ru (1 at 2.97 and 4 at 3.22 Å) and 4 Y at 2.97 Å"}, "lowest_mixture_of_other_formulas": [{"formula": "Y2TaRu3", "space_group": "Cmmm", "share_of_atoms": 0.5, "formation_energy_eV_per_atom": -0.416, "structure_is_by_analogy": true}, {"formula": "YTa2Ru3", "space_group": "P4/mmm", "share_of_atoms": 0.5, "formation_energy_eV_per_atom": -0.456, "structure_is_from": "OQMD"}], "energy_above_that_mixture_meV_per_atom": -22}, "notes_on_the_results": {"notes": ["Learned potentials relaxed some other structures of this formula and put them higher, and DFT didn't calculate them. The nearest is in space group Fm-3m, and is estimated to lie about 85 meV per atom higher.", "The relaxed crystal is itself among the listed phases, one from OQMD.", "No lower state came from starting with parallel spins. The first, coarse run had moments, which died in the relaxation."]}, "run_times": {"relaxation_and_ground_state": ["The learned potential PET-MAD, first guess at the structure, which DFT may not use (4 atoms): 11 s on 4 vCPUs (AMD EPYC).", "r²SCAN single point (4 atoms, 128 k-points, spin-polarised): 8 s on 4 vCPUs (Intel Xeon).", "r²SCAN relaxation (4 atoms, 512 k-points, spin-polarised, 5 steps): 17 s on 4 vCPUs (AMD EPYC).", "r²SCAN relaxation (4 atoms, 512 k-points, spin-polarised, 5 steps): 20 s on 4 vCPUs (AMD EPYC).", "r²SCAN relaxation (4 atoms, 3,072 k-points, 6 steps): 12 s on 16 vCPUs (AMD EPYC).", "r²SCAN single point, 3 runs (4 atoms, 432 k-points, light settings): from 6 s to 10 s (spin-polarised) on 4 vCPUs (AMD EPYC), summing to 24 s.", "r²SCAN single point with band energies (4 atoms, 576 k-points, bands at 277 k-points): 15 s on 4 vCPUs (AMD EPYC).", "r²SCAN single point with density of states (4 atoms, 2,000 k-points): 13 s on 4 vCPUs (AMD EPYC).", "r²SCAN+SOC single point with density of states (4 atoms, 2,000 k-points): 13 s on 16 vCPUs (AMD EPYC).", "Together these used 14 vCPU-minutes."]}}